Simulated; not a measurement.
{"formula": "BaMn3(PO4)3", "space_group": "Imma", "property": "lattice thermal conductivity", "of": {"temperature_K": 600}, "method": {"name": "the phonons' Boltzmann equation with three-phonon, four-phonon and isotope scattering but none by spins, and wave-like tunnelling between branches, on forces from r²SCAN+U", "program": "The DFT code, phono3py 4.13 and FourPhonon 1.3, with our own scripts for the force constants", "known_error": "In our test of r²SCAN near 300 K on 7 crystals with such strongly damped phonons, it was typically a factor of 1.4 from the measured value, and mostly too low. None of those was a metal or a magnet, or held hydrogen."}, "notes": ["The conductivity is a mean over directions, for the perfect lattice as it is at 0 K, whether or not that survives to this temperature.", "The force constants were fitted to the forces in 38 randomly displaced supercells, with Born charges found by perturbation theory with PBEsol+U, on the crystal as relaxed in that, with a U of 3.9 eV on Mn.", "The forces are those of the ferromagnetic state that was calculated, at 0 K. Heat that the spins carry is left out, and so is their scattering of phonons. That scattering would lower the lattice's part, above all where the spins are disordered. In our test at 300 K, MnF₂, MnO and MnTe, and NiO and Fe₂O₃ with a U, came out at 0.7 to 1.4 times their measured conductivities, but Cr₂O₃ at 3.4 times.", "The strongest bonds set the cubic forces' share, which says little of a loosely held atom.", "The carriers' medians are weighted by the heat that each mode carries, and that of the free path needn't be the product of the other two. These medians follow whichever modes still carry the heat, so more scattering can raise them.", "Branches are counted from the lowest at each wavevector.", "The phonons' mesh has 126 wavevectors, and a listed mode's share of the heat is that of all its equivalent wavevectors together. The modes nearest Γ also stand for the longer waves that the mesh misses, so their shares, and those of the lowest frequencies, depend on the mesh.", "Tunnelling between branches is in the conductivity, and is left out of the shares of the heat and of the medians.", "An element's sites are numbered in the order in which the structure lists them.", "The heat capacity and the diffusivity too are the vibrations' alone.", "Wavevectors q are in the reciprocal axes of the conventional cell.", "The remaining notes are on the crystal's structure and ground state.", "In our tests on oxides of divalent Mn or Ni, the gap in r²SCAN with a U was mostly too narrow, by up to 1.8 eV.", "r²SCAN+U can choose the wrong magnetic order, or give one to a crystal that really has none."], "caution": "Some of these results are doubtful; see the notes after them.", "structure": {"cell": {"a": 10.407, "b": 14.005, "c": 6.729}, "sites": [["Ba", "4e", 0, 0.25, 0.3871], ["Mn", "4a", 0, 0, 0], ["Mn", "8g", 0.25, 0.6322, 0.25], ["P", "4e", 0, 0.25, 0.8995], ["P", "8g", 0.25, 0.0707, 0.25], ["O", "8h", 0, 0.1598, 0.0263], ["O", "8i", 0.1183, 0.25, 0.7581], ["O", "16j", 0.1381, 0.0018, 0.7999], ["O", "16j", 0.2113, 0.1304, 0.4287]], "relaxed_in": "r²SCAN+U (U = 1.7 eV on Mn)", "starting_structure": "a measured one from the Crystallography Open Database"}, "values": {"conductivity_W_per_m_K": 1.8, "conductivity_by_axis_W_per_m_K": {"a": 1.8, "b": 1.5, "c": 2.1}, "isotopically_pure_conductivity_W_per_m_K": 1.8, "conductivity_in_100_nm_grains_W_per_m_K": 1.6, "conductivity_by_axis_within_one_100_nm_grain_W_per_m_K": {"a": 1.6, "b": 1.2, "c": 1.8}, "frequency_below_which_heat_is_carried_in_100_nm_grains_cm-1": {"50%": 65, "90%": 353}, "percent_of_heat_by_the_lowest_three_branches_in_100_nm_grains": 52, "lattice_thermal_diffusivity_mm2_per_s": 0.64, "isochoric_heat_capacity_MJ_per_m3_K": 2.83, "heat_carriers": {"median_free_path_nm": 11, "median_speed_km_per_s": 2.7, "median_lifetime_ps": 3.3, "percent_of_heat_capacity_that_carries_half_the_heat": 0.55}, "frequency_below_which_heat_is_carried_cm-1": {"50%": 55, "90%": 325}, "percent_of_heat_by_frequency_cm-1": {"0 to 100": 71, "100 to 200": 15, "200 to 300": 4, "300 to 400": 5, "400 to 500": 1, "500 to 600": 1, "over 600": 4}, "percent_of_heat_by_branch": {"1": 28, "2": 21, "3": 11, "4": 3, "5": 2, "6": 2, "7 to 114": 33}, "modes_that_carry_the_most_heat": [{"branch": 1, "at": "q = (0, 1/3, 0)", "equivalent_wavevectors": 2, "frequency_cm-1": 25, "speed_km_per_s": 3.0, "lifetime_ps": 31, "percent_of_heat": 5.1}, {"branch": 1, "at": "q = (0, 0, 1/7)", "equivalent_wavevectors": 2, "frequency_cm-1": 20, "speed_km_per_s": 2.8, "lifetime_ps": 36, "percent_of_heat": 4.3}, {"branch": 2, "at": "q = (0, 0, 1/7)", "equivalent_wavevectors": 2, "frequency_cm-1": 24, "speed_km_per_s": 3.2, "lifetime_ps": 24, "percent_of_heat": 3.7}, {"branch": 3, "at": "q = (0, 1/3, 0)", "equivalent_wavevectors": 2, "frequency_cm-1": 48, "speed_km_per_s": 5.6, "lifetime_ps": 6.0, "percent_of_heat": 3.4}, {"branch": 2, "at": "q = (0, 1/3, 0)", "equivalent_wavevectors": 2, "frequency_cm-1": 28, "speed_km_per_s": 3.3, "lifetime_ps": 17, "percent_of_heat": 3.4}, {"branch": 1, "at": "q = (0, 1/3, 1/7)", "equivalent_wavevectors": 4, "frequency_cm-1": 36, "speed_km_per_s": 3.1, "lifetime_ps": 11, "percent_of_heat": 3.2}, {"branch": 2, "at": "q = (1/3, 0, 0)", "equivalent_wavevectors": 2, "frequency_cm-1": 36, "speed_km_per_s": 3.2, "lifetime_ps": 12, "percent_of_heat": 3.0}, {"branch": 1, "at": "q = (1/3, 0, 1/7)", "equivalent_wavevectors": 4, "frequency_cm-1": 41, "speed_km_per_s": 2.9, "lifetime_ps": 8.3, "percent_of_heat": 2.6}], "heat_capacity_weighted_anharmonic_linewidth_percent_of_frequency": 4.1, "cubic_forces_at_classical_thermal_displacements_percent_of_harmonic": 20, "four_phonon_percent_of_heat_carrying_phonons_scattering": 12, "tunnelling_percent_of_conductivity": 30}, "ground_state": {"method": "r²SCAN+U", "program": "dft", "energy_above_hull_meV_per_atom": 0, "magnetic_order": "ferromagnetic", "kind_of_order_is_decided_in_this_method": false}, "notes_on_the_results": {"notes": ["The conductivity would be 11% higher without four-phonon scattering, and 1% higher in the relaxation-time approximation.", "Our own correction for the longest sound waves, which phono3py's mesh samples poorly, gives 12% of the conductivity.", "The grains' walls are taken to scatter every phonon. The conductivity in grains includes 0.55 W/(m K) of tunnelling, which was calculated again with the walls' scattering added to the modes' widths. The values by axis within one grain include tunnelling.", "Tunnelling isn't calculated again for the mean values without four-phonon scattering and with one isotope of each element, but is held at 0.55 W/(m K).", "By the fitted force constants, the lowest optical mode at Γ is 68 cm⁻¹, moving the atoms mostly along b, with 83% of its kinetic energy on Ba; and the lowest mode of the waves that double the cell, at q = (1/2, 1/2, 0), is 55 cm⁻¹, with 41% of its kinetic energy on Ba, 25% on O, 21% on Mn (17% on Mn2) and 12% on P. A mode can be low because its atoms are heavy, so these shares needn't show which atom is held most loosely.", "At 600 K its phonons are strongly damped. Heat then also shifts their frequencies, which is left out, and can change the value by a third or more.", "A separate calculation of its harmonic spectrum, by frozen waves, found no imaginary mode at its own wavevectors.", "The remaining notes are on the crystal's structure and ground state.", "The magnetic order is undecided, since the lowest states are too close to rank with confidence.", "The gap depends on the order: in r²SCAN+U and on the same k-points, another state, with opposed spins and no net moment, has a gap that is 0.09 eV wider."]}, "run_times": {"this_property": ["Drawing of randomly displaced supercells: 3 s on 4 vCPUs (Intel Xeon).", "r²SCAN+U single point, 40 runs (spin-polarised): from 1.8 min (114 atoms, 12 k-points) to 6.3 min (190 atoms, 12 k-points) on 16 vCPUs (AMD EPYC), summing to 2.8 h.", "r²SCAN+U single point, 2 runs (190 atoms, 32 k-points, spin-polarised): 8.0 to 8.5 min each on 32 vCPUs (AMD EPYC).", "PBEsol+U single point, 2 runs (38 atoms, 24 k-points, spin-polarised): 31 s to 1.9 min each on 4 vCPUs.", "PBEsol+U single point, 2 runs (38 atoms, spin-polarised): 23 s (96 k-points) and 35 s (128 k-points) on 16 vCPUs (AMD EPYC).", "PBEsol+U search for the lowest filling of the orbitals (38 atoms, 9 k-points, spin-polarised, light settings): 37 s on 4 vCPUs (AMD EPYC).", "PBEsol+U relaxation (38 atoms, 45 k-points, spin-polarised, 6 steps): 37 s on 16 vCPUs (AMD EPYC).", "PBEsol+U single point with band energies, 2 runs (38 atoms, 96 k-points, spin-polarised): 37 s (bands at 15 k-points) and 48 s (bands at 55 k-points) on 16 vCPUs (AMD EPYC).", "PBEsol+U DFPT permittivity and Born charges with their ground state (38 atoms, 96 k-points, further k-points of its own for the field's response, spin-polarised): 5.1 min on 16 vCPUs (AMD EPYC).", "phono3py and FourPhonon, phonon Boltzmann transport with three-phonon scattering and randomly sampled four-phonon processes, after a fit of force constants to given forces (38 atoms, 126 three-phonon q-points): 9.1 min on 16 vCPUs (Intel Xeon).", "Together these used 58 vCPU-hours."]}}